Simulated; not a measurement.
{"formula": "Ba2CaWN4", "space_group": "Fddd", "property": "a calculation that gave no result", "of": {"calculation": "a search for hops in a learned potential", "settings": {"ion": "N", "by": "vacancy"}}, "method": {"name": "a search for hops in a learned potential, for the crystal as relaxed in r²SCAN", "program": "UPET 0.3.1, and the DFT code"}, "notes": ["The remaining notes are on the crystal's structure and ground state.", "A real form can lie above another if it is made at high pressure or temperature. DFT can also misrank two forms, as r²SCAN puts rutile above anatase, and hcp Co above bcc.", "The gap in r²SCAN is typically 20 to 30% too narrow, by our tests."], "structure": {"origin_choice": 2, "cell": {"a": 10.842, "b": 11.998, "c": 17.967}, "sites": [["Ba", "16e", 0.3049, 0.125, 0.125], ["Ba", "16g", 0.125, 0.125, 0.5133], ["Ca", "16g", 0.125, 0.125, 0.2859], ["W", "16f", 0.125, 0.3825, 0.125], ["N", "32h", 0.0147, 0.0261, 0.3828], ["N", "32h", 0.1163, 0.2919, 0.2093]], "relaxed_in": "r²SCAN", "starting_structure": "a measured one from the Crystallography Open Database"}, "ground_state": {"method": "r²SCAN", "program": "dft", "energy_above_hull_meV_per_atom": 12, "magnetic_order": "none"}, "notes_on_the_results": {"notes": ["No barrier is given for N by vacancies, since the search in the learned potential failed to reach the saddle of a hop that may decide the barrier, and a second search, in PET-OMat, gave no sound path either. So DFT had no sound path to calculate. The search ran in the learned potential PET-MAD, in a supercell of 64 atoms that repeats every 10.8 Å, with the crystal's lattice held. The vacancy and its saddles were then relaxed again in a cell of 256 atoms (16.2 Å), whose energies are given. The potential has no notion of charge. The vacancy is lowest at N2. It is 0.12 eV higher at N1. Energies are counted from the vacancy's lowest form. The vacancy's lowest hops are one from N2 to N2, of 3.04 Å in the ac plane, with its saddle at 0.41 eV; one from N2 to N1, of 3.09 Å, at 0.72 eV; one from N2 to N1, of 3.04 Å, at 0.77 eV; one from N1 to N1, of 3.04 Å in the ac plane, at 1.12 eV; one from N2 to N1, of 3.47 Å, at 1.66 eV (2.48 in the smaller cell). Of 16 candidate hops, 9 were followed to a saddle, and 1 of those proved to be several hops in a row. As the potential relaxes them, without DFT, the hops that it followed to a saddle cross the crystal in all three directions at 1.66 eV, which fails a check and may be far off. That figure doesn't count as a value. Halfway along, and roughly relaxed by the potential in the smaller cell, one hop whose saddle wasn't reached lies at 1.72 eV. The search broke down there, so that is no result. Its band had its highest image at 3.77 eV when given up, which is no result either. The search was then repeated with PET-OMat as the potential. As the potential relaxes them, without DFT, the hops that it followed to a saddle cross the crystal along ⟨101⟩ at 1.80 eV, which fails a check and may be far off. That figure doesn't count as a value. Halfway along, and roughly relaxed by the potential in the smaller cell, one hop whose saddle wasn't reached lies at 1.50 eV. The search broke down there, so that is no result. Its band had its highest image at 3.24 eV when given up, which is no result either. Every barrier, place, length and energy here, but the perfect crystal's, comes from structures that the learned potential relaxed and DFT didn't. Fixed settings of the search for hops, unless a run says otherwise: BFGS relaxes the defect's forms to 0.015 eV/Å or for 150 steps, whichever comes first. Each hop is first relaxed halfway along, in up to 5 of the roomiest ways past the atoms in between. Only hops that may bear on a barrier, and a few more, get a band, by one of those ways. Another way gets one only if its middle lies below that band's top, so a lower way can be missed. A band starts with 5 to 9 images between its ends, and has springs of 1 eV/Å² and the improved tangent. FIRE moves it to 0.3 eV/Å or for 25 steps, and then, with its top image climbing and looser limits for the others, to 0.04 eV/Å or for 80 steps. A band that passes a resting place is split there. A top image that hasn't settled is then moved on its own, by BFGS. A hop is given up if its ends relax to other places, if over 0.12 eV/Å is left on its top image, or if an atom jumps over 2.2 Å between images. In a larger cell BFGS relaxes each form and saddle to 0.01 eV/Å or for 110 steps, with a saddle kept from moving along its unstable mode, or along its band if none is found. It counts as lost there if its fastest atom's distance to one of its 4 nearest neighbours changes by over 0.3 Å. Any band still running 120 minutes into the search is stopped, and so is any relaxation at 180 minutes. Fixed settings of the denser bands in PET-MAD: up to 12 hops that still have no saddle, and may decide the easiest path or the barrier that was asked for, get such bands from two starts, and keep the lower. Those have 7 to 35 images between their ends, whatever number the run has set, and springs of 5 eV/Å². FIRE moves them whole for up to 250 steps, and only then do their top images climb, by BFGS. They are given up 220 minutes into the search, and in this potential the search's other two limits on time are 180 minutes longer than usual. Within one search, any second potential only recalculates the energies, with no atom moved, and its figures aren't given here.", "The remaining notes are on the crystal's structure and ground state.", "The crystal lies 12 meV per atom above another structure of this formula, one built by analogy with a form of Ba₂CaMoN₄, in space group Pbca."]}, "run_times": {"this_calculation": ["The learned potential PET-MAD, relaxations and nudged elastic bands for a vacancy's hops, then single points of the smaller cell in PET-OMat (63 atoms, at least 9 paths, minima and saddles relaxed again with 255 atoms): 3.9 h on 16 vCPUs (AMD EPYC).", "The learned potential PET-OMat, relaxations and nudged elastic bands for a vacancy's hops, then single points of the smaller cell in PET-MAD (63 atoms, at least 11 paths, minima and saddles relaxed again with 255 atoms): 3.3 h on 16 vCPUs (Intel Xeon).", "Together these used 115 vCPU-hours."]}}